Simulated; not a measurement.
{"formula": "LiBe2AsH2", "space_group": "P2_1/m", "property": "refractive index and optical absorption", "method": {"name": "r²SCAN by independent particles, moved to HSE06's gap, without excitons, local fields, phonons or spin–orbit coupling", "program": "dft", "known_error": "In our tests on 54 crystals with direct gaps over 1.2 eV, it missed the refractive index measured below the gap by 3% on average, while Abbe numbers were about a quarter too high, and absorption near the edge was often only half the measured."}, "notes": ["The onsets share the error of HSE06's gap. In our tests on 150 semiconductors to which it gave 1 to 4 eV, HSE06 missed the measured gap by 0.3 eV on average, and was up to about 1 eV too narrow in ionic ones.", "Coordinates of k are in the reciprocal axes of the conventional cell.", "The remaining notes are on the crystal's structure and ground state.", "The gap in r²SCAN is typically 20 to 30% too narrow, by our tests."], "values": {"refractive_index_at_long_wavelengths": 2.26, "electronic_permittivity": 5.09, "refractive_index_at_589_nm": 2.37, "refractive_index_at_589_nm_by_polarisation": {"at 30° from c": 2.23, "along b": 2.4, "at 56° from a": 2.47}, "birefringence_at_long_wavelengths": 0.19, "birefringence_at_589_nm": 0.239, "abbe_number": 16, "onset_of_direct_absorption_at_1_per_μm_eV": 4.18, "onset_above_band_gap_eV": 0.63, "onset_of_direct_absorption_at_10_per_μm_eV": 4.28, "direct_absorption_at_589_nm_per_μm": 0, "efficiency_of_an_ideal_solar_cell_0.5_μm_thick_by_direct_absorption_percent": 0.0}, "structure": {"cell": {"a": 5.961, "b": 4.32, "c": 6.445, "beta": 115.27}, "sites": [["Li", "2e", 0.0067, 0.25, 0.314], ["Be", "4f", 0.353, 0.0003, 0.0912], ["As", "2e", 0.2792, 0.25, 0.7583], ["H", "2e", 0.3241, 0.25, 0.2378], ["H", "2e", 0.8303, 0.25, 0.9452]], "relaxed_in": "r²SCAN", "starting_structure": "a calculated one from the Alexandria database"}, "ground_state": {"method": "r²SCAN", "program": "dft", "energy_above_hull_meV_per_atom": 2, "magnetic_order": "none"}, "notes_on_the_results": {"notes": ["Every transition is moved up by 0.43 eV, which makes the least direct gap 3.91 eV, as in HSE06. The band gap in HSE06 is 3.55 eV, and without phonons nothing is absorbed between the two.", "The transition across r²SCAN's least direct gap, at the zone-boundary point k = (0.5, 0, −0.5), is forbidden or nearly so: its Kane energy 2|p|²/m is under 0.01 eV. The first transition at that point whose mean Kane energy is 1 eV or more lies 0.49 eV higher.", "The polarisations' onsets lie close together: their spread, from where one reaches 1 per μm to where all do, is 0.04 eV.", "Up to 11 eV, the mean ε₂, smoothed by 0.1 eV, has a peak of 10 at 6.1 eV."]}, "run_times": {"this_property": ["HSE06 single point with band energies (12 atoms, 48 k-points, bands at 8 k-points): 6 s on 16 vCPUs (AMD EPYC).", "r²SCAN single point with independent-particle optics (12 atoms, 120 k-points, 60-point k-mesh for the optics, 58 bands, k·p interpolation between the k-points): 34 s on 4 vCPUs (AMD EPYC).", "r²SCAN single point with independent-particle optics (12 atoms, 120 k-points, 1 k-point for the optics, 19 empty bands): 11 s on 4 vCPUs (Intel Xeon).", "Together these used 4.6 vCPU-minutes."]}}